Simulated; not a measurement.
{"formula": "Ba2PuO2(PO4)2", "space_group": "C2/m", "property": "band gap", "method": {"name": "HSE06, without phonons or spin–orbit coupling", "program": "dft", "known_error": "We have no test on such magnets, and in our tests on four magnetic dioxides of actinides HSE06 missed the measured gap by 0.3 eV on average."}, "notes": ["The least direct gap is taken within one spin.", "Spin–orbit coupling, which is left out, splits a partly filled f shell, and may change this gap markedly.", "Coordinates of k are in the reciprocal axes of the conventional cell.", "The remaining notes are on the crystal's structure and ground state.", "A partly filled 5f shell has several states in r²SCAN, and a calculation can end in one that is up to 0.1 eV per atom above the lowest, with another gap and another ranking of the magnetic orders.", "r²SCAN puts the filled 5f levels of plutonium too high and the empty ones too low, so the real gap may be much wider than r²SCAN's, as it was by 1.5 to 2 eV in our tests of three dioxides.", "r²SCAN can choose the wrong magnetic order, or give one to a crystal that really has none."], "caution": "The crystal's structure or ground state is in some doubt; see the notes after the results.", "structure": {"cell": {"a": 12.49, "b": 5.507, "c": 6.967, "beta": 102.84}, "sites": [["Ba", "4i", 0.3357, 0, 0.2929], ["Pu", "2a", 0, 0, 0], ["P", "4i", 0.352, 0, 0.7786], ["O", "4i", 0.0197, 0, 0.759], ["O", "4i", 0.2417, 0, 0.6318], ["O", "4i", 0.4479, 0, 0.6776], ["O", "8j", 0.1412, 0.2753, 0.0813]], "relaxed_in": "r²SCAN", "starting_structure": "a guess, made by putting other elements into another crystal's structure, and relaxing or resizing it with learned potentials"}, "values": {"band_gap_eV": 3.09, "gap_type": "indirect, but nearly direct", "valence_top_at": "Γ", "conduction_bottom_at": "zone-boundary point k = (0.5, 0.5, −0.5)", "least_direct_gap_eV": 3.12, "least_direct_gap_at": "zone-boundary point k = (0.5, 0.5, −0.5)", "band_gap_with_spin_orbit_eV": null}, "ground_state": {"method": "r²SCAN", "program": "dft", "energy_above_hull_meV_per_atom": 0, "band_gap_eV": 1.64, "band_gap_with_spin_orbit_eV": 1.44, "magnetic_order": "ferromagnetic", "kind_of_order_is_decided_in_this_method": false}, "notes_on_the_results": {"notes": ["Both edges belong to the majority spin.", "HSE06 with spin–orbit coupling isn't set up here for magnets. The change that the coupling makes in r²SCAN would leave a gap of 2.89 eV, but what it does to this partly filled shell there needn't hold in HSE06.", "The remaining notes are on the crystal's structure and ground state.", "The ground state's moments on plutonium are the spins alone, without the orbital moments that spin–orbit coupling brings. The real moments on plutonium, and their order, may be quite different, or they may vanish.", "The magnetic order is undecided, since the lowest states are too close to rank with confidence."]}, "run_times": {"this_property": ["HSE06 single point with band energies, 2 runs (15 atoms, 36 k-points, bands at 3 k-points, spin-polarised): 1.9 to 2.7 min each on 16 vCPUs (AMD EPYC).", "PBEsol+U single point, 2 runs (15 atoms, 15 k-points, spin-polarised): 17 to 28 s each on 4 vCPUs (Intel Xeon).", "PBEsol+U search for the lowest filling of the orbitals (15 atoms, 15 k-points, spin-polarised, light settings): 56 s on 4 vCPUs (Intel Xeon).", "Together these used 80 vCPU-minutes."]}}